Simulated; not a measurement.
{"formula": "KAlF4", "space_group": "P4/mbm", "property": "lattice thermal conductivity", "of": {"temperature_K": 300}, "method": {"name": "harmonic phonons by finite displacements in r²SCAN", "program": "Our DFT code for the forces and phonopy 4.13 for the interpolation, with our own scripts for the force constants and sums", "known_error": "In our tests of r²SCAN, 11 of 136 crystals with a measured structure had an imaginary mode, and in 7 crystals whose lowest mode was at 20i to 73i cm⁻¹, VASP's lay within 9 cm⁻¹ of it."}, "notes": ["The remaining notes are on the crystal's structure and ground state.", "The gap of a halide in r²SCAN is typically 25 to 35% too narrow, by our tests."], "caution": "Some of these results are doubtful; see the notes after them.", "values": {"conductivity_W_per_m_K": null}, "structure": {"cell": {"a": 5.023, "c": 6.17}, "sites": [["K", "2c", 0, 0.5, 0.5], ["Al", "2a", 0, 0, 0], ["F", "4e", 0, 0, 0.2866], ["F", "4g", 0.1942, 0.6942, 0]], "relaxed_in": "r²SCAN", "starting_structure": "a measured one from the Crystallography Open Database"}, "ground_state": {"method": "r²SCAN", "program": "our DFT code", "energy_above_hull_meV_per_atom": 0, "magnetic_order": "none"}, "notes_on_the_results": {"notes": ["No conductivity was calculated, since the Boltzmann equation needs every phonon to be real.", "There are imaginary modes at 3 of the 7 wavevectors that were calculated. The lowest calculated mode is 46i cm⁻¹ at M. It has 84% of its kinetic energy on F and 16% on K. F moves furthest. So the crystal would distort at 0 K, unless zero-point motion prevents it. Heat can make such a structure stable, which harmonic phonons can't show."]}, "run_times": {"this_property": ["Our DFT code, r²SCAN single point, 9 runs (12 atoms, 128 k-points): 7 to 19 s each on 4 vCPUs, summing to 2.3 min.", "Our DFT code, r²SCAN single point, 33 runs: from 10 s (24 atoms, 64 k-points) to 28 s (48 atoms, 32 k-points) on 16 vCPUs (AMD EPYC), summing to 9.1 min.", "Our DFT code, r²SCAN DFPT permittivity and Born charges with their ground state (12 atoms, 64 k-points, further k-points of its own for the field's response): 10 s on 4 vCPUs (AMD EPYC).", "phonopy, phonon spectrum and thermal properties from given force constants (12 atoms): 3 s on 4 vCPUs (AMD EPYC).", "phonopy, phonon density of states from given force constants (12 atoms): 2 s on 4 vCPUs (AMD EPYC).", "Together these used 2.6 vCPU-hours."]}}